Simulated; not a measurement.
{"material": "amorphous SiO₂/largely crystalline HfO₂ with an oxide layer of 75% Ce and 25% Sr", "family": "dipole layers between amorphous silica and largely crystalline hafnia", "design": {"dopant": "Sr", "codopant": "Ce", "share": 75}, "added_cations_1e14_per_cm2": {"Ce": 5.44, "Sr": 1.81}, "method": "Learned potentials made this structure. NEP89 quenched the two films, and PET-MAD relaxed them, and then, with every mass set to 25 u, melted the middle of the stack at 5000 K, held it at 3200 K for 4.5 ps, cooled it to 1400 K in 9 ps and then to 100 K, and relaxed it. r²SCAN at 500 eV (PAW, Γ point, dipole correction) then relaxed it for up to 12 steps, towards 0.12 eV/Å. Atoms tagged 0 stayed where the potentials put them, and those tagged 2 moved as one body. The undoped stacks' and crystalline oxides' values were calculated beforehand in the DFT code, with the same PAW files. A threshold shift is the vacuum step of a blank, which is the same stack with a layer of HfO₂, less this stack's.", "check_against_measurements": "This method missed its check: for six elements, differences between mean shifts were 0.32 V off, where 0.25 was allowed and predicting no change gives 0.44. That supports a large change's direction, and not its size. The other quantities are unchecked. No measured shift was compared for Ce. Measured with Sr alone, in other stacks: the most negative of five caps of unknown dose (Kirsch et al., Applied Physics Letters, 2008), whose shifts were 0.25 to 0.6 V in size (Sivasubramani et al., VLSI Symposium 2007).", "limits": "There is no silicon channel, gate metal or fixed charge, and the layer was put at the interface by hand. The potentials have no explicit long-range electrostatics. PET-MAD's energies favour large dipoles more than r²SCAN's do, so it probably exaggerates differences between layers. The slab's free faces can set its gap. The melt's height is fixed by an assumed volume for each oxide, which the added thickness mostly repeats.", "note": "This is one small glass. Its step scatters from glass to glass by 0.6 to 1.2 V, depending on the layer, so only the mean of many is a prediction. A state's shares are as the DFT code divides it among the atoms, and another division would give other shares.", "zero_of_the_shifts": "The blank only adds HfO₂ to HfO₂, which should shift nothing, yet its vacuum step lies 0.26 ± 0.05 V from that of the stack with no layer, for an unknown cause. So the zero of these shifts is unsure by about that much, and those from the blank were mostly more negative than the measured ones.", "threshold_shift_of_all_cells_V": {"mean": -0.599, "standard_error": 0.063, "cells": 122, "mean_from_the_stack_with_no_layer": -0.347}, "r2SCAN": {"vacuum_step_hafnia_less_silica_eV": 0.931, "slab_gap_eV": 1.009, "highest_filled_state_shares": {"Si": 0.0, "O": 0.94, "Hf": 0.05, "Sr": 0.0, "Ce": 0.01}, "lowest_empty_state_shares": {"Si": 0.0, "O": 0.05, "Hf": 0.0, "Sr": 0.0, "Ce": 0.95}, "threshold_shift_V": -2.726, "largest_force_left_eV_per_angstrom": 0.067, "dopants": {"Ce": {"effective_coordination_number": 4.89, "oxygen_bond_angstrom": 2.237, "share_of_its_oxygens_on_Si": 0.33, "share_of_its_oxygens_on_Hf": 0.7}, "Sr": {"effective_coordination_number": 4.2, "oxygen_bond_angstrom": 2.466, "share_of_its_oxygens_on_Si": 0.75, "share_of_its_oxygens_on_Hf": 0.38}}, "Si_O_Si_bridges": 41, "oxygens_on_one_Si": 13, "O_O_bonds": 0}, "structure_from_the_learned_potentials": {"cell_angstrom": [10.5, 10.5, 29.0], "elements": "Si O O Si O O Si O O O O O O O O O O O Si Si O Si O O O O Si Si O O Si O O Si Si O Si O Si Si O O O O Si Si O O O O O O O Si Si O O O Si Si Si O O Si O O O Si O O O Si O O O O Hf O O O O Hf O O O O Hf O O O O O O Hf O Hf O O Hf O O O O Hf Hf Hf Hf Hf O Hf Hf Hf Hf O Hf Hf Hf O Hf O O O O Hf O Hf O O O O O O O O O O Hf O O Hf O Hf O O O Sr Ce O O O Ce O Ce Ce O O O O O O Sr O O O Ce Ce", "tags": "0010011010001101100100001001101110110010011110000110110111001001011101011112112111121122221212222122122211212111212211221112211122121222112221121111111111111111111111", "positions_angstrom": [[9.808, 4.388, 5.8], [6.827, 3.411, 7.594], [9.704, 3.054, 9.733], [0.954, 9.727, 6.248], [6.502, 7.398, 5.252], [4.726, 6.68, 9.787], [2.995, 4.472, 8.906], [2.878, 5.903, 8.156], [8.426, 7.568, 9.578], [0.759, 0.532, 5.262], [5.803, 4.938, 5.804], [9.678, 7.114, 7.256], [9.897, 0.072, 16.142], [7.251, 0.646, 11.279], [9.866, 4.404, 7.415], [3.273, 8.534, 8.83], [8.935, 9.258, 11.497], [4.779, 7.23, 7.089], [6.358, 0.833, 6.236], [8.77, 0.258, 10.96], [8.28, 4.0, 5.406], [10.03, 7.358, 5.692], [0.396, 3.266, 5.308], [7.738, 0.859, 7.134], [6.312, 4.429, 10.115], [0.888, 8.255, 5.566], [6.811, 3.658, 5.998], [9.408, 7.842, 10.86], [0.864, 8.058, 12.85], [4.859, 0.7, 6.952], [0.022, 3.421, 8.475], [4.629, 6.132, 12.442], [2.48, 9.628, 11.087], [3.263, 0.778, 7.386], [5.873, 3.412, 8.967], [3.236, 4.666, 10.528], [3.914, 7.117, 8.432], [10.159, 9.804, 7.27], [5.721, 0.861, 10.794], [6.037, 6.415, 6.447], [4.265, 3.652, 8.413], [3.35, 4.148, 16.188], [5.81, 1.892, 9.528], [1.588, 3.634, 8.71], [3.844, 6.133, 11.045], [0.844, 1.93, 6.112], [7.196, 6.24, 7.606], [6.655, 10.052, 5.255], [10.175, 5.834, 5.126], [2.273, 1.636, 15.492], [9.87, 1.272, 11.628], [2.39, 1.992, 6.676], [0.407, 8.143, 10.281], [3.511, 9.794, 9.827], [7.415, 8.677, 5.649], [9.209, 6.546, 11.785], [5.946, 9.812, 16.118], [3.098, 0.694, 9.012], [9.21, 0.554, 7.781], [8.287, 7.394, 8.024], [2.548, 3.199, 15.109], [6.299, 2.237, 5.391], [8.869, 8.301, 5.005], [1.559, 8.281, 11.446], [10.222, 1.77, 7.312], [0.597, 3.702, 11.934], [5.079, 9.949, 10.175], [4.069, 6.879, 13.914], [7.6, 8.695, 7.291], [9.067, 0.383, 9.346], [2.43, 9.941, 6.916], [9.826, 2.908, 11.42], [5.626, 2.048, 15.711], [8.21, 5.729, 18.238], [7.992, 8.381, 18.101], [6.32, 9.043, 23.984], [8.654, 5.535, 15.999], [9.377, 3.776, 16.742], [2.821, 9.046, 23.986], [4.828, 5.813, 18.097], [9.895, 5.486, 20.348], [1.08, 6.782, 19.836], [6.091, 7.866, 19.635], [4.566, 6.64, 21.982], [1.082, 3.824, 14.821], [2.834, 2.663, 19.917], [4.564, 2.642, 23.558], [9.818, 6.604, 23.943], [1.068, 9.365, 22.173], [2.818, 3.791, 23.996], [0.732, 2.732, 18.106], [6.316, 1.35, 23.929], [1.174, 8.042, 18.003], [2.818, 10.48, 22.452], [1.06, 1.395, 21.973], [6.32, 10.481, 22.456], [4.564, 1.39, 21.972], [3.637, 3.189, 13.893], [9.819, 10.484, 22.459], [9.82, 9.048, 23.991], [9.989, 2.718, 20.241], [4.569, 9.363, 22.167], [8.068, 1.394, 21.977], [4.57, 7.896, 23.562], [1.168, 1.604, 19.807], [6.366, 4.427, 18.431], [1.066, 2.642, 23.563], [4.5, 6.66, 19.9], [6.313, 3.791, 23.986], [9.83, 4.135, 18.786], [8.206, 1.51, 19.91], [7.984, 7.074, 19.759], [8.071, 7.897, 23.563], [0.084, 6.375, 15.654], [6.316, 5.231, 22.462], [2.817, 5.232, 22.468], [2.779, 9.392, 18.444], [4.752, 1.266, 11.981], [1.069, 7.899, 23.568], [9.816, 1.352, 23.933], [2.928, 8.0, 19.856], [2.811, 0.117, 20.301], [1.228, 0.205, 18.217], [9.818, 5.234, 22.469], [8.071, 6.643, 21.981], [6.105, 0.922, 17.26], [7.915, 3.332, 19.12], [6.346, 0.675, 20.335], [8.069, 4.117, 22.176], [8.072, 9.365, 22.17], [2.764, 5.561, 20.403], [2.818, 6.604, 23.939], [6.742, 4.55, 16.417], [2.814, 1.349, 23.924], [1.067, 4.118, 22.181], [6.321, 6.601, 23.933], [5.252, 3.987, 15.168], [9.822, 7.974, 19.883], [4.564, 4.114, 22.171], [8.066, 2.645, 23.563], [9.816, 3.794, 23.995], [4.396, 1.484, 19.876], [6.288, 5.366, 20.301], [1.064, 6.645, 21.985], [7.531, 7.184, 15.712], [2.762, 2.553, 11.806], [9.746, 9.428, 18.085], [0.983, 5.47, 18.251], [8.399, 3.4, 11.886], [4.95, 6.137, 15.066], [2.193, 6.266, 16.641], [4.268, 8.435, 13.855], [5.908, 7.759, 16.726], [0.126, 1.913, 16.24], [2.515, 6.991, 11.197], [5.444, 2.635, 18.494], [7.987, 0.798, 18.007], [6.237, 4.081, 13.459], [2.542, 6.332, 14.263], [3.61, 8.114, 17.035], [4.429, 0.268, 14.299], [8.863, 5.2, 14.03], [9.773, 0.195, 20.187], [4.408, 0.213, 18.219], [0.37, 5.857, 13.533], [7.263, 5.103, 12.125]]}, "structure_after_r2SCAN": {"cell_angstrom": [10.5, 10.5, 29.0], "elements": "Si O O Si O O Si O O O O O O O O O O O Si Si O Si O O O O Si Si O O Si O O Si Si O Si O Si Si O O O O Si Si O O O O O O O Si Si O O O Si Si Si O O Si O O O Si O O O Si O O O O Hf O O O O Hf O O O O Hf O O O O O O Hf O Hf O O Hf O O O O Hf Hf Hf Hf Hf O Hf Hf Hf Hf O Hf Hf Hf O Hf O O O O Hf O Hf O O O O O O O O O O Hf O O Hf O Hf O O O Sr Ce O O O Ce O Ce Ce O O O O O O Sr O O O Ce Ce", "tags": "0010011010001101100100001001101110110010011110000110110111001001011101011112112111121122221212222122122211212111212211221112211122121222112221121111111111111111111111", "positions_angstrom": [[9.808, 4.388, 5.8], [6.827, 3.411, 7.594], [9.674, 3.028, 9.705], [0.954, 9.727, 6.248], [6.502, 7.398, 5.252], [4.726, 6.67, 9.778], [2.996, 4.472, 8.908], [2.878, 5.903, 8.156], [8.419, 7.57, 9.573], [0.759, 0.532, 5.262], [5.803, 4.938, 5.804], [9.678, 7.114, 7.256], [9.927, 0.074, 16.09], [7.22, 0.598, 11.266], [9.866, 4.404, 7.415], [3.274, 8.536, 8.812], [8.948, 9.239, 11.48], [4.779, 7.23, 7.089], [6.358, 0.833, 6.236], [8.746, 0.237, 10.956], [8.28, 4.0, 5.406], [10.03, 7.358, 5.692], [0.396, 3.266, 5.308], [7.738, 0.859, 7.134], [6.296, 4.438, 10.11], [0.888, 8.255, 5.566], [6.811, 3.658, 5.998], [9.417, 7.819, 10.854], [0.826, 8.068, 12.808], [4.859, 0.7, 6.952], [0.016, 3.427, 8.482], [4.635, 6.085, 12.434], [2.434, 9.627, 11.049], [3.263, 0.778, 7.386], [5.874, 3.413, 8.978], [3.215, 4.658, 10.526], [3.914, 7.117, 8.432], [10.159, 9.804, 7.27], [5.697, 0.853, 10.787], [6.037, 6.415, 6.447], [4.265, 3.652, 8.413], [3.29, 4.141, 16.156], [5.812, 1.883, 9.517], [1.583, 3.638, 8.69], [3.853, 6.116, 11.042], [0.844, 1.93, 6.112], [7.196, 6.24, 7.606], [6.655, 10.052, 5.255], [10.175, 5.834, 5.126], [2.25, 1.69, 15.256], [9.831, 1.265, 11.609], [2.39, 1.992, 6.676], [0.411, 8.07, 10.247], [3.491, 9.793, 9.819], [7.415, 8.677, 5.649], [9.193, 6.522, 11.764], [5.972, 9.809, 16.107], [3.084, 0.699, 9.004], [9.21, 0.554, 7.781], [8.287, 7.394, 8.024], [2.512, 3.28, 14.992], [6.299, 2.237, 5.391], [8.869, 8.301, 5.005], [1.554, 8.262, 11.423], [10.222, 1.77, 7.312], [0.562, 3.69, 11.873], [5.057, 9.946, 10.159], [4.062, 6.88, 13.889], [7.6, 8.695, 7.291], [9.049, 0.357, 9.338], [2.43, 9.941, 6.916], [9.777, 2.902, 11.402], [5.561, 2.052, 15.667], [8.193, 5.741, 18.182], [8.036, 8.362, 18.064], [6.345, 9.054, 23.953], [8.627, 5.519, 15.981], [9.405, 3.783, 16.71], [2.847, 9.057, 23.955], [4.82, 5.809, 18.043], [9.878, 5.516, 20.295], [1.101, 6.786, 19.819], [6.1, 7.83, 19.474], [4.592, 6.651, 21.95], [1.046, 3.897, 14.702], [2.87, 2.644, 19.874], [4.59, 2.654, 23.527], [9.843, 6.615, 23.912], [1.094, 9.376, 22.141], [2.843, 3.802, 23.964], [0.752, 2.724, 18.069], [6.341, 1.361, 23.897], [1.212, 8.036, 17.953], [2.844, 10.491, 22.421], [1.086, 1.406, 21.942], [6.346, 10.492, 22.424], [4.589, 1.401, 21.941], [3.611, 3.393, 13.793], [9.845, 10.495, 22.427], [9.845, 9.059, 23.959], [10.024, 2.734, 20.211], [4.594, 9.374, 22.136], [8.094, 1.405, 21.945], [4.595, 7.908, 23.531], [1.201, 1.609, 19.778], [6.388, 4.42, 18.42], [1.091, 2.653, 23.532], [4.512, 6.619, 19.886], [6.338, 3.802, 23.954], [9.866, 4.13, 18.756], [8.225, 1.519, 19.882], [8.046, 7.063, 19.737], [8.096, 7.908, 23.532], [0.041, 6.369, 15.614], [6.342, 5.242, 22.43], [2.842, 5.243, 22.437], [2.806, 9.415, 18.405], [4.712, 1.262, 11.958], [1.094, 7.91, 23.536], [9.842, 1.363, 23.902], [2.973, 7.975, 19.768], [2.844, 0.098, 20.251], [1.268, 0.214, 18.161], [9.844, 5.245, 22.438], [8.097, 6.654, 21.949], [6.118, 0.947, 17.212], [7.949, 3.345, 19.09], [6.375, 0.656, 20.293], [8.094, 4.128, 22.144], [8.098, 9.376, 22.139], [2.777, 5.557, 20.354], [2.844, 6.614, 23.908], [6.743, 4.517, 16.394], [2.84, 1.36, 23.892], [1.093, 4.129, 22.149], [6.347, 6.612, 23.902], [5.213, 4.012, 15.183], [9.858, 7.991, 19.845], [4.589, 4.125, 22.139], [8.092, 2.656, 23.531], [9.841, 3.804, 23.964], [4.426, 1.464, 19.852], [6.298, 5.36, 20.265], [1.09, 6.656, 21.954], [7.52, 7.158, 15.669], [2.704, 2.522, 11.84], [9.778, 9.464, 18.064], [1.0, 5.491, 18.219], [8.355, 3.4, 11.853], [4.941, 6.17, 15.055], [2.263, 6.348, 16.662], [4.225, 8.426, 13.669], [6.012, 7.783, 16.861], [0.136, 1.924, 16.196], [2.536, 6.993, 11.186], [5.48, 2.625, 18.473], [8.004, 0.82, 17.961], [6.237, 4.048, 13.489], [2.53, 6.363, 14.245], [3.606, 8.142, 16.942], [4.434, 0.197, 14.31], [8.806, 5.178, 14.002], [9.793, 0.21, 20.126], [4.435, 0.208, 18.162], [0.355, 5.87, 13.556], [7.246, 5.125, 12.193]]}, "run_times": ["melt and quench of 2 cells with the learned potential PET-MAD, 64 runs (166 atoms): 2,033 to 5,588 s each on 4 vCPUs (AMD EPYC, Intel Xeon).", "r²SCAN relaxation, 128 runs (166 atoms): 487 to 14,001 s each on 16 vCPUs (AMD EPYC, Intel Xeon).", "HSE06 single point, 4 runs (166 atoms): 531 to 1,068 s each on 16 vCPUs (AMD EPYC, Intel Xeon)."]}